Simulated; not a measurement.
{"material": "amorphous Al₀.₈Ge₀.₂O₁.₆ on Ge", "family": "amorphous insulators on silicon, germanium and other cubic channels", "design": {"channel": "Ge", "host": "Al", "guest": "Ge", "share": 0.2, "nitrogen": 0}, "what": "one periodic stack of amorphous Al₀.₈Ge₀.₂O₁.₆ and Ge(001), with two interfaces", "formula": "Al44Ge99O104", "method": "A stack is periodic, with two abrupt interfaces on Ge(001), and has no native oxide, interlayer, hydrogen or fixed charge. The insulator has just enough extra anions to take the electrons of the faces' cut bonds. The insulator was melted and quenched between the faces by the learned potential PET-MAD, with every mass set to 25 u, under restraints that keep the channel whole, its back bonds free of anions, the anions apart and the film unpolarised. Then r²SCAN relaxed it for up to about eight steps at one k-point, with the channel's inner planes held, and lined up the two sides by the potentials at their atoms. The insulator's edges are medians over 6 cells of the glass alone, which PET-MAD quenched and r²SCAN relaxed. They are from PBE0 with 1/ε∞ of exact exchange, in one snapshot of PET-MAD's zero-point and 300 K vibrations. The channel's edges are HSE06's at r²SCAN's lattice, with the valence edge raised as spin–orbit coupling raises r²SCAN's. The code is our DFT code, but for the channel's lattice and spin–orbit shift and the glass's ε∞, which are VASP's.", "check_against_measurements": {"summary": "This method failed its check, against internal photoemission from one group on 12 channels and photoemission from seven groups on silicon. Between channels, a change in the insulator's conduction edge over the channel's valence edge was 0.68 eV off (root mean square), where 0.5 was allowed and predicting no change gives 0.70. A change of insulator was 0.69 eV off for electrons, against 0.64, and 0.87 for holes, against 0.92. Without silica, both were about twice as far off as predicting no change. Against internal photoemission, the conduction edges of insulators other than silica lay 0.5 eV too low on silicon, on average, and 0.5 eV too high on germanium. Barriers for holes were 0.7 eV too high on average, and Al₂O₃'s and HfO₂'s on silicon 0.9 to 2.3 eV too high. Nine of the alloy channels weren't compared, SiGe among them. The channel's gap, which the barrier for electrons subtracts, is unchecked, as are the density, the permittivity and the bonds.", "properties": {}}, "caveats": ["The potential feels no long-range field, and it sets where the ions near the interface end up, and so the interface's dipole. Melting eight pairs again in r²SCAN moved their mean barriers by up to 0.7 eV, and the standard errors leave that out.", "A stack has a gap if r²SCAN gives it over 0.3 eV at its one k-point. The others are averaged in, and the mean is unsound if they are the majority.", "By our own rule, a cell is partly crystallised if its cations' strongest Bragg peak is over half a perfect crystal's. Glassy ones have 0.15 to 0.4 of it, and some lie between.", "The hybrid's gaps of these glasses can miss those of real films by about 2 eV either way. Silica's is 9.9 eV against a measured 8.9 (Afanas'ev and Stesmans, 2000)."], "against_photoemission": "This very pair wasn't compared. In the check's Al₂O₃ on Ge, the insulator's conduction edge over the channel's valence edge is 0.58 eV above one group's measured value, and the barrier for holes is 0.48 eV above what follows from that group's gap of the insulator. This design may miss by another amount.", "this_stack": {"electron_barrier_ev": null, "hole_barrier_ev": null, "r2scan_gap_at_one_k_point_ev": 0.072}, "mean_of_all_stacks": {"electron_barrier_ev": null, "hole_barrier_ev": null, "percent_with_a_gap": 40.0}, "partly_crystallised": false, "strongest_bragg_peak_of_the_cations": 0.17, "mean_atom_of_the_channel_faces": {"bonds_to_insulator_anions": 2.125, "bonds_to_insulator_cations": 0.062, "bonds_along_the_face": 0.0, "share_with_under_four_bonds": 0.0}, "largest_force_left_ev_angstrom": 0.109, "quench_ps": 14.4, "structure_from_learned_potential": {"lattice_angstrom": [[11.361, 0.0, 0.0], [0.0, 11.361, 0.0], [0.0, 0.0, 31.27]], "sites_fractional": [["Ge", 0.9696, 0.9891, 0.4556], ["Ge", 0.2738, 0.2721, 0.4568], ["Ge", 0.9819, 0.4851, 0.4561], ["Ge", 0.2895, 0.7888, 0.4619], ["Ge", 0.4901, 0.999, 0.4409], ["Ge", 0.7602, 0.2753, 0.4549], ["Ge", 0.4897, 0.4805, 0.4559], ["Ge", 0.7672, 0.7732, 0.4517], ["Ge", 0.1268, 0.376, 0.412], ["Ge", 0.3632, 0.133, 0.4044], ["Ge", 0.1273, 0.88, 0.4154], ["Ge", 0.3772, 0.6311, 0.4144], ["Ge", 0.6219, 0.3743, 0.4073], ["Ge", 0.87, 0.1318, 0.4092], ["Ge", 0.6306, 0.8772, 0.4042], ["Ge", 0.8788, 0.6278, 0.4096], ["Ge", 0.003, 0.2519, 0.365], ["Ge", 0.2422, 0.9988, 0.3638], ["Ge", 0.0063, 0.7532, 0.3661], ["Ge", 0.2504, 0.5044, 0.3668], ["Ge", 0.4991, 0.2503, 0.3624], ["Ge", 0.7533, 0.0056, 0.3622], ["Ge", 0.5004, 0.7475, 0.3642], ["Ge", 0.7501, 0.5029, 0.3644], ["Ge", 0.125, 0.125, 0.3179], ["Ge", 0.375, 0.375, 0.3179], ["Ge", 0.125, 0.625, 0.3179], ["Ge", 0.375, 0.875, 0.3179], ["Ge", 0.625, 0.125, 0.3179], ["Ge", 0.875, 0.375, 0.3179], ["Ge", 0.625, 0.625, 0.3179], ["Ge", 0.875, 0.875, 0.3179], ["Ge", 0.0, 0.0, 0.2725], ["Ge", 0.25, 0.25, 0.2725], ["Ge", 0.0, 0.5, 0.2725], ["Ge", 0.25, 0.75, 0.2725], ["Ge", 0.5, 0.0, 0.2725], ["Ge", 0.75, 0.25, 0.2725], ["Ge", 0.5, 0.5, 0.2725], ["Ge", 0.75, 0.75, 0.2725], ["Ge", 0.125, 0.375, 0.2271], ["Ge", 0.375, 0.125, 0.2271], ["Ge", 0.125, 0.875, 0.2271], ["Ge", 0.375, 0.625, 0.2271], ["Ge", 0.625, 0.375, 0.2271], ["Ge", 0.875, 0.125, 0.2271], ["Ge", 0.625, 0.875, 0.2271], ["Ge", 0.875, 0.625, 0.2271], ["Ge", 0.0, 0.25, 0.1817], ["Ge", 0.25, 0.0, 0.1817], ["Ge", 0.0, 0.75, 0.1817], ["Ge", 0.25, 0.5, 0.1817], ["Ge", 0.5, 0.25, 0.1817], ["Ge", 0.75, 0.0, 0.1817], ["Ge", 0.5, 0.75, 0.1817], ["Ge", 0.75, 0.5, 0.1817], ["Ge", 0.125, 0.125, 0.1362], ["Ge", 0.375, 0.375, 0.1362], ["Ge", 0.125, 0.625, 0.1362], ["Ge", 0.375, 0.875, 0.1362], ["Ge", 0.625, 0.125, 0.1362], ["Ge", 0.875, 0.375, 0.1362], ["Ge", 0.625, 0.625, 0.1362], ["Ge", 0.875, 0.875, 0.1362], ["Ge", 0.0007, 0.0038, 0.0896], ["Ge", 0.2537, 0.2438, 0.0921], ["Ge", 0.0011, 0.5008, 0.0917], ["Ge", 0.2549, 0.75, 0.0884], ["Ge", 0.4948, 0.0025, 0.0887], ["Ge", 0.7516, 0.2456, 0.0868], ["Ge", 0.5041, 0.4944, 0.091], ["Ge", 0.7512, 0.7494, 0.0914], ["Ge", 0.1288, 0.3757, 0.0501], ["Ge", 0.3908, 0.148, 0.0435], ["Ge", 0.1318, 0.8852, 0.0445], ["Ge", 0.3904, 0.6216, 0.0454], ["Ge", 0.6217, 0.3714, 0.0413], ["Ge", 0.8806, 0.1265, 0.0391], ["Ge", 0.6259, 0.8715, 0.0463], ["Ge", 0.8781, 0.6234, 0.0474], ["Ge", 0.0213, 0.2583, 0.9956], ["Ge", 0.2412, 0.0399, 0.998], ["Ge", 0.9797, 0.7727, 0.0048], ["Ge", 0.2672, 0.4832, 0.0063], ["Ge", 0.4934, 0.3141, 0.9771], ["Ge", 0.7606, 0.9778, 0.9992], ["Ge", 0.549, 0.7099, 0.0], ["Ge", 0.7541, 0.5024, 0.001], ["Ge", 0.3297, 0.7606, 0.7735], ["O", 0.0485, 0.2004, 0.7891], ["Al", 0.8646, 0.3521, 0.9147], ["O", 0.1706, 0.6045, 0.5936], ["O", 0.8034, 0.4942, 0.8829], ["Ge", 0.672, 0.2416, 0.6501], ["O", 0.0073, 0.06, 0.502], ["O", 0.5501, 0.7759, 0.6635], ["O", 0.3586, 0.9895, 0.9617], ["Al", 0.0689, 0.5777, 0.793], ["O", 0.9071, 0.9278, 0.8195], ["Al", 0.1874, 0.6624, 0.7135], ["Al", 0.1351, 0.1521, 0.9241], ["O", 0.217, 0.5486, 0.6769], ["Al", 0.4237, 0.0887, 0.9183], ["Al", 0.8182, 0.8054, 0.6399], ["O", 0.9411, 0.4855, 0.7949], ["Al", 0.3109, 0.2472, 0.8553], ["Ge", 0.0023, 0.9931, 0.8582], ["O", 0.7655, 0.8114, 0.7807], ["Al", 0.6112, 0.2872, 0.8909], ["O", 0.2104, 0.5514, 0.8083], ["Al", 0.6634, 0.6648, 0.6852], ["O", 0.8727, 0.8737, 0.4718], ["Al", 0.8513, 0.5863, 0.603], ["O", 0.9435, 0.7174, 0.6073], ["O", 0.0371, 0.7438, 0.9537], ["O", 0.7073, 0.8666, 0.6058], ["O", 0.5671, 0.996, 0.7198], ["Al", 0.1607, 0.1013, 0.7874], ["O", 0.705, 0.0168, 0.856], ["O", 0.5072, 0.1759, 0.9539], ["O", 0.3985, 0.4021, 0.6989], ["Al", 0.1126, 0.4413, 0.7018], ["O", 0.5315, 0.45, 0.7689], ["O", 0.1182, 0.7579, 0.6709], ["O", 0.1171, 0.9679, 0.8119], ["O", 0.5541, 0.5449, 0.6813], ["O", 0.5366, 0.307, 0.6298], ["O", 0.6529, 0.2441, 0.7064], ["O", 0.2996, 0.1451, 0.8116], ["O", 0.779, 0.3412, 0.6377], ["Ge", 0.3172, 0.2763, 0.7162], ["O", 0.855, 0.3968, 0.4672], ["O", 0.0092, 0.7128, 0.8112], ["O", 0.1726, 0.5562, 0.9724], ["O", 0.2138, 0.2167, 0.5028], ["Al", 0.9188, 0.4311, 0.5438], ["Ge", 0.1008, 0.727, 0.6125], ["O", 0.5662, 0.5111, 0.5041], ["O", 0.174, 0.3364, 0.8545], ["O", 0.2494, 0.7795, 0.9273], ["Al", 0.5906, 0.1611, 0.5213], ["O", 0.4098, 0.8863, 0.4673], ["O", 0.1914, 0.3432, 0.7344], ["O", 0.3986, 0.8736, 0.7437], ["O", 0.0986, 0.1164, 0.5825], ["O", 0.7964, 0.0442, 0.7382], ["Al", 0.0445, 0.262, 0.8387], ["O", 0.6988, 0.0134, 0.9503], ["O", 0.8802, 0.0555, 0.5839], ["Al", 0.9333, 0.3489, 0.6434], ["Ge", 0.2977, 0.8611, 0.559], ["O", 0.2903, 0.1675, 0.9041], ["O", 0.1622, 0.8513, 0.5895], ["Al", 0.2281, 0.4942, 0.6249], ["O", 0.3704, 0.3895, 0.4714], ["Ge", 0.2759, 0.0236, 0.6827], ["Al", 0.7668, 0.0756, 0.9062], ["O", 0.0757, 0.571, 0.7359], ["Ge", 0.6548, 0.6101, 0.5325], ["Al", 0.9814, 0.7146, 0.8686], ["O", 0.4197, 0.1839, 0.7393], ["O", 0.7487, 0.2339, 0.9101], ["O", 0.9062, 0.0227, 0.9008], ["O", 0.6255, 0.7939, 0.8458], ["O", 0.6938, 0.7237, 0.4975], ["O", 0.6567, 0.6104, 0.9779], ["Al", 0.4867, 0.8622, 0.8445], ["Ge", 0.7086, 0.6692, 0.7716], ["O", 0.3079, 0.551, 0.8982], ["O", 0.3538, 0.3841, 0.9746], ["O", 0.4841, 0.2526, 0.5424], ["O", 0.0109, 0.5156, 0.5094], ["Al", 0.1567, 0.2269, 0.6283], ["O", 0.9532, 0.4124, 0.697], ["O", 0.4867, 0.7594, 0.9533], ["Al", 0.0451, 0.8482, 0.7869], ["O", 0.2621, 0.1902, 0.6715], ["Ge", 0.8129, 0.4283, 0.8305], ["Al", 0.462, 0.5276, 0.7302], ["Al", 0.5885, 0.0909, 0.831], ["O", 0.5827, 0.7061, 0.7398], ["O", 0.1353, 0.0027, 0.9458], ["O", 0.5597, 0.5916, 0.8832], ["Al", 0.1893, 0.6281, 0.9241], ["O", 0.4892, 0.9901, 0.8085], ["Al", 0.6968, 0.64, 0.87], ["Al", 0.7275, 0.0188, 0.5918], ["O", 0.635, 0.045, 0.5513], ["O", 0.1336, 0.3778, 0.6416], ["O", 0.0794, 0.6066, 0.8852], ["O", 0.9425, 0.4634, 0.602], ["Al", 0.5603, 0.7935, 0.6059], ["O", 0.8259, 0.7411, 0.8715], ["O", 0.7892, 0.5424, 0.552], ["O", 0.9983, 0.2052, 0.6442], ["Al", 0.2491, 0.4753, 0.8527], ["O", 0.774, 0.3727, 0.7743], ["Al", 0.5285, 0.8492, 0.713], ["Al", 0.0428, 0.8893, 0.6858], ["Al", 0.9909, 0.0543, 0.6261], ["Al", 0.623, 0.3401, 0.7855], ["O", 0.3746, 0.7691, 0.8251], ["Al", 0.8217, 0.8947, 0.7363], ["O", 0.4406, 0.9388, 0.8916], ["O", 0.4212, 0.8402, 0.5897], ["O", 0.7159, 0.2438, 0.5057], ["O", 0.2812, 0.2309, 0.5904], ["O", 0.1651, 0.1838, 0.9817], ["O", 0.8384, 0.4171, 0.9658], ["O", 0.775, 0.5873, 0.729], ["Al", 0.3845, 0.0551, 0.7704], ["O", 0.7583, 0.6487, 0.6401], ["O", 0.0031, 0.2677, 0.9375], ["O", 0.5835, 0.6628, 0.5765], ["O", 0.7633, 0.8076, 0.6946], ["O", 0.5153, 0.1704, 0.8716], ["O", 0.3461, 0.6383, 0.737], ["Al", 0.3833, 0.8535, 0.9348], ["O", 0.1161, 0.0126, 0.6659], ["O", 0.2394, 0.0425, 0.7426], ["O", 0.8678, 0.8695, 0.9868], ["O", 0.1799, 0.7779, 0.7566], ["O", 0.6214, 0.1772, 0.7846], ["Ge", 0.6609, 0.1093, 0.7335], ["Al", 0.1156, 0.859, 0.9305], ["O", 0.9422, 0.2846, 0.5451], ["Al", 0.8703, 0.4628, 0.7425], ["O", 0.0549, 0.8542, 0.8795], ["O", 0.3726, 0.444, 0.6108], ["O", 0.9782, 0.8761, 0.7361], ["O", 0.7212, 0.5811, 0.8159], ["O", 0.2954, 0.0015, 0.5387], ["Al", 0.7669, 0.8666, 0.8395], ["Al", 0.2313, 0.1337, 0.5489], ["O", 0.5396, 0.3872, 0.9257], ["O", 0.2682, 0.7583, 0.5165], ["O", 0.553, 0.1098, 0.47], ["O", 0.3884, 0.3859, 0.8552], ["Al", 0.4796, 0.4375, 0.6526], ["O", 0.6599, 0.3491, 0.8412], ["O", 0.9281, 0.9186, 0.6493], ["Al", 0.4195, 0.3008, 0.5869], ["Al", 0.4543, 0.4918, 0.8939], ["Al", 0.9652, 0.1385, 0.5469], ["O", 0.0798, 0.1306, 0.8699], ["O", 0.9122, 0.3217, 0.8575], ["O", 0.6899, 0.0966, 0.6386]]}, "structure_after_r2scan": {"lattice_angstrom": [[11.361, 0.0, 0.0], [0.0, 11.361, 0.0], [0.0, 0.0, 31.27]], "sites_fractional": [["Ge", 0.9695, 0.9841, 0.4566], ["Ge", 0.2713, 0.2695, 0.4563], ["Ge", 0.9818, 0.4851, 0.4577], ["Ge", 0.2916, 0.7882, 0.4616], ["Ge", 0.4906, 0.997, 0.4418], ["Ge", 0.763, 0.2729, 0.4584], ["Ge", 0.487, 0.4759, 0.4561], ["Ge", 0.7645, 0.772, 0.4523], ["Ge", 0.1251, 0.3762, 0.4119], ["Ge", 0.3641, 0.1311, 0.4046], ["Ge", 0.1274, 0.8783, 0.4154], ["Ge", 0.378, 0.6294, 0.4143], ["Ge", 0.6243, 0.3713, 0.4088], ["Ge", 0.871, 0.1303, 0.4107], ["Ge", 0.6297, 0.8756, 0.404], ["Ge", 0.877, 0.626, 0.4104], ["Ge", 0.0017, 0.2507, 0.3653], ["Ge", 0.2424, 0.9985, 0.3639], ["Ge", 0.0051, 0.7516, 0.3663], ["Ge", 0.2503, 0.5041, 0.3667], ["Ge", 0.4998, 0.2495, 0.3631], ["Ge", 0.7533, 0.0055, 0.3629], ["Ge", 0.4998, 0.7467, 0.3641], ["Ge", 0.7495, 0.501, 0.3648], ["Ge", 0.125, 0.125, 0.3179], ["Ge", 0.375, 0.375, 0.3179], ["Ge", 0.125, 0.625, 0.3179], ["Ge", 0.375, 0.875, 0.3179], ["Ge", 0.625, 0.125, 0.3179], ["Ge", 0.875, 0.375, 0.3179], ["Ge", 0.625, 0.625, 0.3179], ["Ge", 0.875, 0.875, 0.3179], ["Ge", 0.0, 0.0, 0.2725], ["Ge", 0.25, 0.25, 0.2725], ["Ge", 0.0, 0.5, 0.2725], ["Ge", 0.25, 0.75, 0.2725], ["Ge", 0.5, 0.0, 0.2725], ["Ge", 0.75, 0.25, 0.2725], ["Ge", 0.5, 0.5, 0.2725], ["Ge", 0.75, 0.75, 0.2725], ["Ge", 0.125, 0.375, 0.2271], ["Ge", 0.375, 0.125, 0.2271], ["Ge", 0.125, 0.875, 0.2271], ["Ge", 0.375, 0.625, 0.2271], ["Ge", 0.625, 0.375, 0.2271], ["Ge", 0.875, 0.125, 0.2271], ["Ge", 0.625, 0.875, 0.2271], ["Ge", 0.875, 0.625, 0.2271], ["Ge", 0.0, 0.25, 0.1817], ["Ge", 0.25, 0.0, 0.1817], ["Ge", 0.0, 0.75, 0.1817], ["Ge", 0.25, 0.5, 0.1817], ["Ge", 0.5, 0.25, 0.1817], ["Ge", 0.75, 0.0, 0.1817], ["Ge", 0.5, 0.75, 0.1817], ["Ge", 0.75, 0.5, 0.1817], ["Ge", 0.125, 0.125, 0.1362], ["Ge", 0.375, 0.375, 0.1362], ["Ge", 0.125, 0.625, 0.1362], ["Ge", 0.375, 0.875, 0.1362], ["Ge", 0.625, 0.125, 0.1362], ["Ge", 0.875, 0.375, 0.1362], ["Ge", 0.625, 0.625, 0.1362], ["Ge", 0.875, 0.875, 0.1362], ["Ge", 0.0012, 0.0033, 0.0896], ["Ge", 0.2525, 0.2437, 0.0918], ["Ge", 0.0015, 0.4994, 0.0921], ["Ge", 0.2554, 0.7492, 0.0893], ["Ge", 0.4949, 0.0018, 0.0891], ["Ge", 0.7513, 0.2454, 0.0872], ["Ge", 0.5053, 0.4924, 0.0912], ["Ge", 0.7517, 0.748, 0.0913], ["Ge", 0.127, 0.374, 0.0491], ["Ge", 0.387, 0.1433, 0.0427], ["Ge", 0.1314, 0.8812, 0.0448], ["Ge", 0.389, 0.6199, 0.0462], ["Ge", 0.6214, 0.3682, 0.0408], ["Ge", 0.8794, 0.1254, 0.039], ["Ge", 0.6238, 0.8702, 0.0462], ["Ge", 0.8777, 0.6197, 0.0469], ["Ge", 0.0241, 0.2512, 0.9952], ["Ge", 0.2416, 0.0303, 0.9985], ["Ge", 0.9787, 0.7706, 0.0066], ["Ge", 0.2685, 0.4802, 0.0071], ["Ge", 0.4902, 0.3005, 0.9793], ["Ge", 0.7601, 0.9757, 0.0002], ["Ge", 0.5472, 0.7071, 0.001], ["Ge", 0.7536, 0.4981, 0.0011], ["Ge", 0.3243, 0.7453, 0.7733], ["O", 0.0535, 0.1833, 0.7882], ["Al", 0.8643, 0.3449, 0.9136], ["O", 0.1667, 0.5989, 0.5917], ["O", 0.8057, 0.4826, 0.8809], ["Ge", 0.6649, 0.232, 0.6487], ["O", 0.006, 0.0524, 0.5039], ["O", 0.5459, 0.7687, 0.6628], ["O", 0.357, 0.9775, 0.9614], ["Al", 0.0671, 0.5664, 0.7911], ["O", 0.9068, 0.915, 0.8185], ["Al", 0.184, 0.6531, 0.7114], ["Al", 0.1369, 0.1404, 0.9236], ["O", 0.2136, 0.5412, 0.6745], ["Al", 0.4243, 0.0769, 0.9182], ["Al", 0.8143, 0.7976, 0.6392], ["O", 0.9383, 0.4756, 0.7928], ["Al", 0.3137, 0.2304, 0.8534], ["Ge", 0.003, 0.9817, 0.857], ["O", 0.763, 0.7998, 0.7799], ["Al", 0.6116, 0.2772, 0.8903], ["O", 0.2076, 0.5398, 0.8079], ["Al", 0.6599, 0.6557, 0.6838], ["O", 0.8686, 0.8726, 0.4729], ["Al", 0.848, 0.5817, 0.601], ["O", 0.9399, 0.7127, 0.6066], ["O", 0.0341, 0.7399, 0.9558], ["O", 0.7031, 0.8591, 0.6055], ["O", 0.5444, 0.9926, 0.7226], ["Al", 0.1675, 0.0856, 0.7858], ["O", 0.7041, 0.0049, 0.8553], ["O", 0.5034, 0.1624, 0.9556], ["O", 0.3948, 0.3938, 0.6969], ["Al", 0.1085, 0.4328, 0.6988], ["O", 0.5297, 0.4424, 0.7678], ["O", 0.1132, 0.7495, 0.6696], ["O", 0.1177, 0.9542, 0.8108], ["O", 0.5503, 0.5365, 0.6799], ["O", 0.5301, 0.2977, 0.6288], ["O", 0.6473, 0.2356, 0.7052], ["O", 0.3048, 0.1281, 0.8103], ["O", 0.7727, 0.3298, 0.6361], ["Ge", 0.3123, 0.2678, 0.7139], ["O", 0.8606, 0.391, 0.4746], ["O", 0.0081, 0.7007, 0.8105], ["O", 0.1778, 0.5522, 0.9718], ["O", 0.2089, 0.2108, 0.5015], ["Al", 0.9132, 0.4235, 0.5409], ["Ge", 0.0972, 0.7208, 0.6109], ["O", 0.5642, 0.5038, 0.5044], ["O", 0.1768, 0.3212, 0.8526], ["O", 0.2476, 0.7679, 0.9257], ["Al", 0.5919, 0.1551, 0.5216], ["O", 0.4103, 0.8865, 0.4694], ["O", 0.1867, 0.3354, 0.7319], ["O", 0.3943, 0.8578, 0.7437], ["O", 0.095, 0.1084, 0.5829], ["O", 0.7829, 0.0305, 0.7375], ["Al", 0.0463, 0.2475, 0.8372], ["O", 0.7009, 0.0073, 0.9503], ["O", 0.8745, 0.0503, 0.5849], ["Al", 0.9268, 0.3417, 0.6408], ["Ge", 0.2945, 0.8561, 0.5583], ["O", 0.2914, 0.1558, 0.9033], ["O", 0.1597, 0.8461, 0.5892], ["Al", 0.2241, 0.4875, 0.6224], ["O", 0.3696, 0.3838, 0.4719], ["Ge", 0.2717, 0.0149, 0.6792], ["Al", 0.7671, 0.0658, 0.9053], ["O", 0.074, 0.5608, 0.7342], ["Ge", 0.651, 0.6063, 0.5314], ["Al", 0.9793, 0.7036, 0.8678], ["O", 0.4162, 0.1807, 0.7382], ["O", 0.7493, 0.2245, 0.9092], ["O", 0.9053, 0.0115, 0.8991], ["O", 0.6235, 0.7816, 0.8452], ["O", 0.6876, 0.7234, 0.4978], ["O", 0.6554, 0.6082, 0.9799], ["Al", 0.4849, 0.8509, 0.8432], ["Ge", 0.7052, 0.658, 0.7701], ["O", 0.3074, 0.535, 0.8961], ["O", 0.3553, 0.3793, 0.9763], ["O", 0.485, 0.2476, 0.5413], ["O", 0.0129, 0.5149, 0.5111], ["Al", 0.1513, 0.2209, 0.6261], ["O", 0.9486, 0.4043, 0.6949], ["O", 0.4832, 0.7506, 0.9538], ["Al", 0.0413, 0.8368, 0.7861], ["O", 0.2575, 0.1819, 0.6691], ["Ge", 0.8139, 0.4156, 0.8288], ["Al", 0.4584, 0.5165, 0.7286], ["Al", 0.5872, 0.0796, 0.8304], ["O", 0.5796, 0.6975, 0.7388], ["O", 0.1344, 0.9922, 0.9455], ["O", 0.5598, 0.5777, 0.8835], ["Al", 0.1917, 0.6158, 0.922], ["O", 0.4914, 0.9769, 0.8074], ["Al", 0.6935, 0.6308, 0.868], ["Al", 0.7224, 0.0111, 0.592], ["O", 0.6283, 0.0375, 0.5522], ["O", 0.1297, 0.3713, 0.6396], ["O", 0.0749, 0.5975, 0.8864], ["O", 0.9354, 0.4579, 0.601], ["Al", 0.5561, 0.7866, 0.605], ["O", 0.8239, 0.7306, 0.8707], ["O", 0.7852, 0.5384, 0.5504], ["O", 0.9939, 0.199, 0.6441], ["Al", 0.253, 0.4582, 0.8502], ["O", 0.7712, 0.3617, 0.7728], ["Al", 0.5222, 0.8383, 0.7125], ["Al", 0.0385, 0.8803, 0.6852], ["Al", 0.9866, 0.0481, 0.6266], ["Al", 0.6199, 0.3318, 0.7848], ["O", 0.373, 0.7561, 0.8246], ["Al", 0.8177, 0.8833, 0.7355], ["O", 0.4403, 0.9274, 0.8907], ["O", 0.4163, 0.8321, 0.5897], ["O", 0.7225, 0.2344, 0.5092], ["O", 0.2756, 0.2274, 0.5881], ["O", 0.1644, 0.1748, 0.9813], ["O", 0.8328, 0.4125, 0.9643], ["O", 0.7707, 0.5767, 0.7274], ["Al", 0.3951, 0.0385, 0.7646], ["O", 0.7556, 0.6415, 0.639], ["O", 0.0015, 0.2607, 0.9374], ["O", 0.5802, 0.6557, 0.5763], ["O", 0.7583, 0.7981, 0.6939], ["O", 0.5168, 0.1577, 0.8721], ["O", 0.3422, 0.6254, 0.7361], ["Al", 0.3807, 0.8428, 0.9337], ["O", 0.1105, 0.0043, 0.6658], ["O", 0.2439, 0.031, 0.7397], ["O", 0.8663, 0.8666, 0.9894], ["O", 0.1758, 0.765, 0.7557], ["O", 0.6163, 0.1683, 0.7841], ["Ge", 0.6509, 0.1015, 0.7323], ["Al", 0.1139, 0.8482, 0.9302], ["O", 0.946, 0.2794, 0.5484], ["Al", 0.8663, 0.4522, 0.7406], ["O", 0.0528, 0.8429, 0.8791], ["O", 0.3694, 0.4379, 0.6088], ["O", 0.9737, 0.8664, 0.7354], ["O", 0.7186, 0.5706, 0.8146], ["O", 0.2936, 0.9977, 0.5396], ["Al", 0.7655, 0.8556, 0.8385], ["Al", 0.2244, 0.1282, 0.5476], ["O", 0.5367, 0.372, 0.9261], ["O", 0.2654, 0.7545, 0.5159], ["O", 0.5617, 0.1055, 0.4697], ["O", 0.3912, 0.3704, 0.8535], ["Al", 0.475, 0.4305, 0.6506], ["O", 0.6589, 0.3386, 0.8404], ["O", 0.9218, 0.9123, 0.6497], ["Al", 0.4147, 0.2947, 0.5847], ["Al", 0.4548, 0.4767, 0.8933], ["Al", 0.9599, 0.1325, 0.5477], ["O", 0.0804, 0.1185, 0.8699], ["O", 0.9141, 0.3097, 0.8557], ["O", 0.6809, 0.085, 0.6396]]}, "definitions": "The barrier for holes is the channel's valence edge less the insulator's, and that for electrons is the insulator's conduction edge less the channel's. By our own rule, the glass's valence edge passes over one filled level for every 20 anions, which in oxides usually puts it 0.2 to 0.7 eV under the highest, and with nitrogen can put it further. Its conduction edge passes over up to as many empty levels that are spread over fewer than ten atoms.", "notes_on_the_results": {"why_null": "Most of this design's stacks have no gap, so charge can cross their interfaces and pin the line-up. The mean barriers are left null, as are those of each stack with no gap."}, "run_times": ["r²SCAN and HSE06 on the channel's crystal in our DFT code (8 atoms): 44 s on 16 vCPUs (Intel Xeon).", "melt, quench and vibrations of the glass with PET-MAD, 6 runs (117 atoms): 2,836 to 7,201 s each on 4 vCPUs (AMD EPYC).", "r²SCAN relaxation of the glass in our DFT code, 6 runs (117 atoms): 116 to 403 s each on 16 vCPUs (AMD EPYC, Intel Xeon).", "levels of the glass in our DFT code, once with HSE06 and twice with dielectric-dependent PBE0, 6 runs (117 atoms): 180 to 620 s each on 16 vCPUs (AMD EPYC, Intel Xeon).", "melt and quench of the insulator on the channel with PET-MAD, 10 runs (247 atoms): 576 to 3,037 s each on 16 vCPUs (AMD EPYC, Intel Xeon).", "r²SCAN relaxation of the stack in our DFT code, 10 runs (247 atoms): 176 to 418 s each on 16 vCPUs (AMD EPYC, Intel Xeon)."]}